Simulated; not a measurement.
{"property": "core-level binding energies and their shifts (XPS)", "surface": "bare Mo(110)", "species": "SF4 (sulfur tetrafluoride), after a reaction on the surface. It is split into S (bonded to the surface's Mo) and 4 × F (bonded to the surface's Mo). Within the adsorbate 4 S–F bonds opened.", "structure_from": "r²SCAN+rVV10 in our DFT code relaxed it, after a search with a learned potential. That search was for the whole adsorbate and met this product on the way, so other products may lie lower, and the barrier to it wasn't calculated. In that functional it lies at -12.30 eV from the clean slab and the free adsorbate.", "series": ["Core levels of the products of the adsorption of fluorinating gases on bare Mo(110), changing the gas", "Core levels of the products of the adsorption of compounds of S on bare Mo(110), changing the ligands", "Core levels of the products of the adsorption of the compounds MF4 on bare Mo(110), changing the central atom M", "Core levels of the products of the adsorption of SF4 on the close-packed faces of bare metals, changing the metal", "Core levels of the products of the adsorption of SF4 on the metals, nitrides and oxides that meet in selective deposition, changing the surface"], "slab": "The slab was cut from the bulk crystal, with 4 atomic layers. The lowest 2 are held at the bulk's places. Here its cell has 64 Mo, S and 4 F in all, on 1.12 nm², which makes 0.89 of the added species per nm².", "definition": "A binding energy is the energy that takes one electron out of that atom's core shell, with the other electrons relaxed and the nuclei held, as in the main line of an X-ray photoelectron spectrum (XPS). It counts from the Fermi level. For a shift from a gas, the clean face's work function is added. A shift is this line less the other, so that a positive one is a higher binding energy. Its initial-state part is the change in the depth of the shell's Kohn–Sham level without a hole, and its final-state part is the rest, which is negative where the hole is better screened. Satellites, multiplets and vibrations are left out.", "method": "Plane-wave PAW DFT in VASP 6.6.1, in r²SCAN, RPBE and PBEsol, all on that one structure, with a cutoff of 450 eV, real-space projectors, Gaussian smearing of 0.15 eV, a Γ-centred 3×3 mesh, and the Coulomb kernel cut off across the vacuum. The PAW files are Mo_sv, S_GW and F. Each energy is the difference of two self-consistent total energies, with and without the hole (ΔSCF). The hole is spherical and has no spin, and the rest of the core is frozen. The runs have no spin. The electron goes to the Fermi level. Our own classical correction, for a charge and its mirror image with the calculated dipole, takes out the repulsion of the hole's periodic images. Charges are Bader's, from critic2, and count the hole's own. They're only a rough guide to a shift, since a hole makes its atom's basin swell, and the border between two atoms of one element moves easily. So a species' gain of Bader electrons overstates what the hole draws from the slab, most of all where its atom is bonded to the surface. A bond here is a distance within about 0.4 Å of the sum of two covalent radii.", "scale": "The calculation gives only differences, so each functional is made to match one measured line of each element, which no shift depends on: S 2p3/2 at 170.2 eV in H2S gas (as given by Jolly, 1980); F 1s at 694.31 eV in HF gas (as given by Beach, 1985); Mo 3d5/2 at 227.9 eV from the Fermi level in molybdenum (as given by the X-Ray Data Booklet).", "known_errors": "Our lab check was on faces of metals, clean and with atoms or small molecules. r²SCAN missed 19 measured shifts of the substrate's own top atoms by 0.07 eV on average, or 20% of their mean size (RPBE by 0.06 eV and PBEsol by 0.06 eV), and by 0.1 at most, and had the right sign in 15 of the 15 of 0.2 eV or more. It missed 34 binding energies by 0.20 eV on average, or 0.05% (RPBE by 0.26 eV and PBEsol by 0.27 eV), and by 0.7 at most. In a change of those from one species or surface to another it missed by 0.29 eV, or 23% of the changes' mean size. That met our own marks. It had no case like this one, with such a species on this sort of substrate, so these values' errors may be larger. On the molecules by which we chose the PAW files, r²SCAN's shifts differed on average from those of all-electron PySCF, whose whole core relaxes, by 0.29 eV for S (6%; 6 molecules; 0.05 eV in the final-state part alone), 0.03 eV for F (3%; 8 molecules; 0.01 eV in the final-state part alone) and 0.17 eV for Mo (3%; 4 molecules; 0.04 eV in the final-state part alone). In tests on Al, Cu or Ru, a line moved by 0.02 eV on average and 0.07 at most with the holes twice as far apart, at the same coverage (6 holes, in PBEsol); by 0.01 eV on average and 0.02 at most with a finer k-mesh (6 holes, in PBEsol); by 0.04 eV on average and 0.14 at most with a cutoff of 600 eV and exact projectors (6 holes, in r²SCAN). At the top of a tall species the holes' distance moved one by 0.11 eV. No thicker slab of a metal was tested. No shift of a surface species from a free molecule was checked against measurements, and such a one also has the error of the face's vacuum level. The lines are for this coverage, and include the field of the species in the other cells. In three PBEsol tests outside metals, a quarter of the coverage moved a line by 0.14 to 0.37 eV, or 14 to 27% of the species' change to the vacuum level. A line also depends on its structure: bonds 0.02 Å shorter moved one molecule's Hf 4f by 0.22 eV.", "substrate": {"about": "Its own lines are of a hole in a supercell of 64 atoms of the bulk crystal, at the slab's calculated lattice. The scales' crystals have lattices of their own, so even a pure metal's line can differ a little from the one that sets its scale.", "binding_energy_eV": {"Mo 3d5/2": {"r²SCAN": 227.9, "RPBE": 227.9, "PBEsol": 227.9}}, "clean_face's_work_function_eV": {"r²SCAN": 4.63, "RPBE": 4.45, "PBEsol": 4.74}, "work_function_with_the_species_in_r²SCAN_eV": 4.79}, "lines": [{"line": "S 2p3/2", "atom": "S1", "which_is": "S, bonded to 4 Mo of the surface", "atoms_like_it_with_itself": 1, "bond_lengths_ang": {"surface Mo": [2.38, 2.42, 2.66, 2.75]}, "height_over_the_clean_face's_outermost_heavy_atom_ang": 1.7, "binding_energy_eV": {"r²SCAN": 161.57, "RPBE": 161.68, "PBEsol": 161.78}, "shifts": [{"from": "free SF4's S bonded to 4 F", "eV": {"r²SCAN": -11.2, "RPBE": -10.87, "PBEsol": -10.53}, "initial-state_part_in_r²SCAN_eV": -6.55, "final-state_part_in_r²SCAN_eV": -4.65}], "in_r²SCAN": {"bader_charge_without_and_with_the_hole_e": [-0.85, -0.64], "species'_gain_of_bader_electrons_with_the_hole": 0.81, "correction_for_the_hole's_images_already_included_eV": 0.0}}, {"line": "F 1s", "atom": "F2", "which_is": "F, bonded to 3 Mo of the surface", "atoms_like_it_with_itself": 4, "bond_lengths_ang": {"surface Mo": [2.11, 2.29, 2.33]}, "height_over_the_clean_face's_outermost_heavy_atom_ang": 1.5, "binding_energy_eV": {"r²SCAN": 684.71, "RPBE": 684.64, "PBEsol": 684.77}, "shifts": [{"from": "free SF4's F bonded to S (the mean of 4 such atoms, at 693.94 eV in r²SCAN, which lie from 692.80 to 695.08)", "eV": {"r²SCAN": -4.6, "RPBE": -4.62, "PBEsol": -4.37}, "initial-state_part_in_r²SCAN_eV": -0.9, "final-state_part_in_r²SCAN_eV": -3.7}], "in_r²SCAN": {"bader_charge_without_and_with_the_hole_e": [-0.74, -0.07], "species'_gain_of_bader_electrons_with_the_hole": 0.38, "range_of_the_like_atoms'_initial-state_shifts_from_this_one_eV": [-0.03, 0.12], "correction_for_the_hole's_images_already_included_eV": 0.0}}, {"line": "Mo 3d5/2", "atom": "Mo3", "which_is": "surface Mo bonded to 10 Mo, and to 2 F of the species", "atoms_like_it_with_itself": 2, "bond_lengths_ang": {"Mo": "2.61 to 3.24", "species F": [2.28, 2.29]}, "height_over_the_clean_face's_outermost_heavy_atom_ang": 0.0, "binding_energy_eV": {"r²SCAN": 227.92, "RPBE": 227.9, "PBEsol": 227.91}, "shifts": [{"from": "the substrate's own line", "eV": {"r²SCAN": 0.03, "RPBE": 0.0, "PBEsol": 0.02}, "initial-state_part_in_r²SCAN_eV": 0.24, "final-state_part_in_r²SCAN_eV": -0.21}], "in_r²SCAN": {"bader_charge_without_and_with_the_hole_e": [0.34, -0.06], "correction_for_the_hole's_images_already_included_eV": 0.0}}, {"line": "Mo 3d5/2", "atom": "Mo4", "which_is": "surface Mo bonded to 10 Mo, and to F and S of the species", "atoms_like_it_with_itself": 3, "bond_lengths_ang": {"Mo": "2.65 to 3.19", "species F": [2.18], "species S": [2.75]}, "height_over_the_clean_face's_outermost_heavy_atom_ang": 0.0, "binding_energy_eV": {"r²SCAN": 227.92, "RPBE": 227.9, "PBEsol": 227.91}, "shifts": [{"from": "the substrate's own line", "eV": {"r²SCAN": 0.02, "RPBE": 0.01, "PBEsol": 0.02}, "initial-state_part_in_r²SCAN_eV": 0.17, "final-state_part_in_r²SCAN_eV": -0.15}], "in_r²SCAN": {"bader_charge_without_and_with_the_hole_e": [0.37, -0.06], "range_of_the_like_atoms'_initial-state_shifts_from_this_one_eV": [-0.02, 0.1], "correction_for_the_hole's_images_already_included_eV": 0.0}}, {"line": "Mo 3d5/2", "atom": "Mo5", "which_is": "surface Mo bonded to 10 Mo, and to F of the species", "atoms_like_it_with_itself": 5, "bond_lengths_ang": {"Mo": "2.54 to 3.16", "species F": [2.11]}, "height_over_the_clean_face's_outermost_heavy_atom_ang": 0.0, "binding_energy_eV": {"r²SCAN": 227.81, "RPBE": 227.8, "PBEsol": 227.81}, "shifts": [{"from": "the substrate's own line", "eV": {"r²SCAN": -0.08, "RPBE": -0.09, "PBEsol": -0.09}, "initial-state_part_in_r²SCAN_eV": 0.02, "final-state_part_in_r²SCAN_eV": -0.1}], "in_r²SCAN": {"bader_charge_without_and_with_the_hole_e": [0.23, -0.2], "range_of_the_like_atoms'_initial-state_shifts_from_this_one_eV": [-0.02, 0.14], "correction_for_the_hole's_images_already_included_eV": 0.0}}, {"line": "Mo 3d5/2", "atom": "Mo6", "which_is": "surface Mo bonded to 10 Mo, and to S of the species", "atoms_like_it_with_itself": 1, "bond_lengths_ang": {"Mo": "2.61 to 3.35", "species S": [2.38]}, "height_over_the_clean_face's_outermost_heavy_atom_ang": 0.0, "binding_energy_eV": {"r²SCAN": 227.78, "RPBE": 227.75, "PBEsol": 227.74}, "shifts": [{"from": "the substrate's own line", "eV": {"r²SCAN": -0.11, "RPBE": -0.14, "PBEsol": -0.15}, "initial-state_part_in_r²SCAN_eV": -0.03, "final-state_part_in_r²SCAN_eV": -0.08}], "in_r²SCAN": {"bader_charge_without_and_with_the_hole_e": [0.22, -0.24], "correction_for_the_hole's_images_already_included_eV": 0.0}}], "agreement_of_the_functionals": {"shifts_whose_sign_they_agree_on": 3, "shifts_whose_sign_they_disagree_on": 0, "other_shifts_within_0.1_eV_of_zero_in_one_or_more": 3, "their_mean_span": "0.17 eV, or 6% of the shifts' mean size"}, "clean_face's_top_atoms'_binding_energies_in_r²SCAN_eV": ["Mo bonded to 10 Mo, 0.0 Å deep: 227.71", "Mo bonded to 14 Mo, 2.1 Å deep: 228.03"], "structure": {"about": "In Å, with z along the outward normal. The atoms with lines are numbered, and the rest of the species and the slab's nearest atoms follow.", "cell_ang": [[10.891, 0.0, 0.0], [-3.63, 10.268, 0.0], [0.0, 0.0, 19.0]], "atoms": ["S1 0.00 0.00 0.00", "F2 -5.13 -2.08 -0.25", "Mo3 -3.49 -1.37 -1.68", "Mo4 -9.07 -1.20 -1.68", "Mo5 -4.57 1.37 -1.72", "Mo6 -0.88 -1.39 -1.72", "F -7.85 -2.25 -0.22", "F -3.34 0.43 -0.28", "F 2.58 2.21 -0.25", "Mo -6.42 -1.16 -1.65", "Mo 3.79 1.26 -1.70", "Mo -8.14 -3.85 -1.68", "Mo 2.71 3.92 -1.71", "Mo -1.67 1.32 -1.60", "Mo -5.27 -3.91 -1.69", "Mo 0.94 1.42 -1.72", "Mo -5.34 3.85 -1.75", "Mo 0.03 -3.84 -1.76", "Mo -2.63 -3.85 -1.75", "Mo -3.57 2.57 -3.85", "Mo -4.49 -2.54 -3.84", "Mo -5.38 0.02 -3.86", "Mo -1.78 -2.57 -3.92", "Mo -8.14 0.05 -3.84", "Mo -2.65 0.02 -3.82", "Mo -9.93 -2.52 -3.85", "Mo 0.03 0.04 -3.87", "Mo -6.32 2.60 -3.87", "Mo -7.22 -2.52 -3.82", "Mo -2.64 3.87 -1.74", "Mo -7.29 -6.31 -1.73"]}, "run_times": ["the ground state of a slab in VASP, in PBEsol and then RPBE and then r²SCAN (69 atoms): 2,210 s on 16 vCPUs (AMD EPYC).", "a core hole of a slab in VASP, in PBEsol and then RPBE and then r²SCAN, 6 runs (69 atoms): 2,268 to 3,155 s each on 16 vCPUs (AMD EPYC, Intel Xeon)."]}